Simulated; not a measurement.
{"material": "amorphous SiO₂/largely crystalline HfO₂ with an oxide layer of 75% Nb and 25% Te", "family": "dipole layers between amorphous silica and largely crystalline hafnia", "design": {"dopant": "Te", "codopant": "Nb", "share": 75}, "added_cations_1e14_per_cm2": {"Nb": 5.44, "Te": 1.81}, "method": "Learned potentials made this structure. NEP89 quenched the two films, and PET-MAD relaxed them, and then, with every mass set to 25 u, melted the middle of the stack at 5000 K, held it at 3200 K for 4.5 ps, cooled it to 1400 K in 9 ps and then to 100 K, and relaxed it. r²SCAN at 500 eV (PAW, Γ point, dipole correction) then relaxed it for up to 12 steps, towards 0.12 eV/Å. Atoms tagged 0 stayed where the potentials put them, and those tagged 2 moved as one body. The undoped stacks' and crystalline oxides' values were calculated beforehand in the DFT code, with the same PAW files. A threshold shift is the vacuum step of a blank, which is the same stack with a layer of HfO₂, less this stack's.", "check_against_measurements": "This method missed its check: for six elements, differences between mean shifts were 0.32 V off, where 0.25 was allowed and predicting no change gives 0.44. That supports a large change's direction, and not its size. The other quantities are unchecked. No measured shift was compared for Nb. No measured shift was compared for Te.", "limits": "There is no silicon channel, gate metal or fixed charge, and the layer was put at the interface by hand. The potentials have no explicit long-range electrostatics. PET-MAD's energies favour large dipoles more than r²SCAN's do, so it probably exaggerates differences between layers. The slab's free faces can set its gap. The melt's height is fixed by an assumed volume for each oxide, which the added thickness mostly repeats.", "note": "This is one small glass. Its step scatters from glass to glass by 0.6 to 1.2 V, depending on the layer, so only the mean of many is a prediction. A state's shares are as the DFT code divides it among the atoms, and another division would give other shares.", "zero_of_the_shifts": "The blank only adds HfO₂ to HfO₂, which should shift nothing, yet its vacuum step lies 0.26 ± 0.05 V from that of the stack with no layer, for an unknown cause. So the zero of these shifts is unsure by about that much, and those from the blank were mostly more negative than the measured ones.", "threshold_shift_of_all_cells_V": {"mean": -0.487, "standard_error": 0.064, "cells": 126, "mean_from_the_stack_with_no_layer": -0.21}, "r2SCAN": {"vacuum_step_hafnia_less_silica_eV": -1.176, "slab_gap_eV": 3.461, "highest_filled_state_shares": {"O": 0.91, "Si": 0.01, "Hf": 0.01, "Nb": 0.01, "Te": 0.06}, "lowest_empty_state_shares": {"O": 0.33, "Si": 0.01, "Hf": 0.01, "Nb": 0.57, "Te": 0.08}, "threshold_shift_V": 0.208, "largest_force_left_eV_per_angstrom": 0.108, "dopants": {"Nb": {"effective_coordination_number": 4.48, "oxygen_bond_angstrom": 1.899, "share_of_its_oxygens_on_Si": 0.36, "share_of_its_oxygens_on_Hf": 0.4}, "Te": {"effective_coordination_number": 3.71, "oxygen_bond_angstrom": 1.936, "share_of_its_oxygens_on_Si": 0.62, "share_of_its_oxygens_on_Hf": 0.25}}, "Si_O_Si_bridges": 41, "oxygens_on_one_Si": 14, "O_O_bonds": 0}, "structure_from_the_learned_potentials": {"cell_angstrom": [10.5, 10.5, 30.0], "elements": "O O O Si O O Si O O Si Si Si O O Si Si O Si O Si O Si Si Si O O Si O Si O O O Si Si O O Si O O Si O O Si O O O O O O O O O O Si O Si Si O O Si O O O O O O O O Si O O O O Hf Hf O O O O O O O O Hf Hf O O Hf O O O Hf O O O O Hf Hf O O O O Hf O Hf O O O Hf O Hf Hf O O O O O Hf Hf Hf O O O Hf Hf O O Hf O Hf O O O Hf O Hf O O O O Hf O Hf O O Nb O O O O Nb O O Nb Te O Nb O O O Nb O O O O O Nb Te O O O", "tags": "011011110011110001000010000011011101011110111101000011001110011110001010212112212221211212111111112222111222212212111221122122111222221121122211111111111111111111111111111", "positions_angstrom": [[9.99, 1.163, 5.377], [8.882, 2.484, 12.212], [4.212, 6.86, 15.351], [6.334, 0.602, 7.167], [10.057, 8.726, 9.395], [8.342, 7.215, 13.072], [9.115, 5.778, 13.276], [9.723, 1.23, 14.574], [8.33, 4.993, 7.87], [7.31, 4.896, 9.134], [0.98, 3.043, 8.812], [6.612, 10.494, 10.095], [9.316, 0.87, 10.22], [1.409, 3.615, 11.903], [10.016, 8.405, 7.758], [2.273, 7.023, 6.987], [2.165, 5.665, 6.089], [8.853, 8.775, 13.256], [5.89, 4.426, 8.453], [10.462, 2.546, 6.166], [2.137, 4.033, 8.158], [7.879, 7.685, 5.944], [4.631, 8.598, 9.975], [8.198, 4.75, 6.253], [9.816, 9.944, 7.257], [5.176, 10.099, 6.615], [4.969, 8.501, 6.837], [7.59, 0.715, 6.149], [6.339, 0.172, 13.888], [7.676, 9.363, 10.553], [8.616, 7.689, 7.381], [3.862, 2.27, 14.264], [0.557, 4.773, 11.118], [9.275, 9.705, 10.477], [2.608, 6.528, 8.512], [0.11, 4.055, 9.729], [9.007, 10.452, 5.932], [6.98, 5.982, 10.239], [4.117, 5.662, 10.351], [8.311, 2.14, 10.719], [2.384, 1.076, 12.36], [3.49, 7.952, 6.393], [3.102, 6.501, 14.23], [9.755, 9.284, 11.988], [7.956, 3.492, 9.894], [5.105, 0.456, 12.853], [8.546, 9.016, 5.18], [9.759, 5.303, 11.866], [6.987, 0.029, 8.532], [0.841, 7.789, 7.036], [8.214, 6.169, 5.41], [1.482, 3.083, 5.806], [1.864, 7.462, 14.611], [3.917, 1.54, 12.808], [6.249, 7.796, 6.099], [5.566, 3.624, 7.054], [2.78, 6.606, 10.084], [6.863, 1.385, 10.864], [1.792, 2.045, 9.826], [2.477, 4.132, 6.574], [10.492, 2.224, 7.749], [7.526, 9.736, 13.348], [3.92, 2.679, 11.594], [5.032, 10.138, 10.21], [6.937, 4.75, 17.317], [5.664, 2.043, 7.367], [4.088, 3.887, 6.426], [4.992, 8.235, 8.426], [2.295, 2.373, 11.332], [6.736, 4.058, 6.006], [1.493, 6.065, 10.856], [9.41, 3.754, 5.823], [3.539, 0.438, 22.806], [8.811, 0.545, 20.702], [2.127, 5.694, 23.291], [2.409, 3.857, 19.163], [2.478, 7.542, 19.062], [8.748, 2.196, 24.77], [8.75, 9.192, 24.772], [2.726, 5.696, 20.982], [1.012, 0.445, 23.006], [6.263, 3.946, 23.006], [0.69, 9.195, 24.818], [6.561, 5.838, 19.154], [10.044, 0.444, 24.398], [9.214, 6.206, 16.608], [0.026, 7.366, 19.306], [2.128, 9.194, 23.291], [5.496, 6.762, 17.608], [8.749, 5.696, 24.773], [3.764, 6.556, 12.77], [9.061, 3.928, 20.544], [10.496, 1.012, 17.46], [1.853, 2.951, 16.703], [7.607, 5.68, 21.208], [4.707, 1.868, 20.306], [3.578, 7.638, 20.73], [6.403, 2.312, 19.214], [8.791, 7.439, 22.813], [3.498, 9.192, 24.764], [8.792, 0.44, 22.815], [0.689, 2.195, 24.819], [1.066, 9.091, 18.892], [2.191, 9.186, 21.13], [1.275, 5.714, 19.262], [6.264, 0.447, 23.005], [3.538, 3.942, 22.808], [1.01, 3.944, 23.003], [4.791, 7.444, 24.393], [10.454, 5.413, 20.852], [7.379, 9.196, 23.298], [2.126, 2.196, 23.29], [7.744, 9.156, 21.224], [5.937, 2.195, 24.819], [8.149, 3.145, 18.798], [1.297, 6.178, 17.078], [7.633, 2.324, 21.165], [4.791, 0.444, 24.391], [10.044, 3.944, 24.397], [1.05, 2.252, 18.616], [0.396, 8.861, 16.933], [1.013, 7.444, 23.005], [6.264, 7.446, 23.008], [3.677, 3.73, 20.673], [4.791, 3.944, 24.392], [5.938, 5.694, 24.82], [10.293, 5.982, 14.34], [6.313, 9.079, 19.66], [5.469, 4.203, 19.757], [7.378, 2.196, 23.298], [3.496, 2.193, 24.761], [3.498, 5.696, 24.762], [0.691, 5.693, 24.817], [10.043, 7.444, 24.397], [5.632, 1.87, 17.44], [8.975, 7.195, 20.574], [3.54, 7.44, 22.806], [2.372, 2.205, 21.229], [8.601, 5.494, 19.155], [8.788, 3.943, 22.815], [7.378, 5.695, 23.3], [5.938, 9.197, 24.819], [3.339, 0.442, 20.717], [8.123, 4.563, 13.726], [10.09, 9.74, 20.015], [4.902, 0.259, 16.782], [0.02, 4.118, 18.42], [4.55, 4.349, 16.364], [4.733, 9.448, 20.879], [5.371, 7.138, 20.152], [8.536, 2.64, 14.091], [10.179, 2.132, 20.238], [8.987, 3.356, 15.868], [3.124, 3.469, 15.546], [5.447, 6.068, 11.642], [3.231, 0.603, 16.451], [8.888, 4.537, 17.326], [8.139, 10.306, 16.586], [2.091, 0.469, 19.103], [6.942, 1.69, 14.218], [9.766, 10.437, 16.062], [5.687, 10.029, 15.191], [4.994, 9.575, 18.202], [7.236, 0.418, 19.4], [2.59, 4.924, 14.52], [9.717, 8.832, 14.648], [0.389, 7.112, 15.823], [5.749, 5.878, 16.008], [7.65, 7.703, 19.124], [5.532, 7.878, 11.154], [3.114, 8.183, 10.348]]}, "structure_after_r2SCAN": {"cell_angstrom": [10.5, 10.5, 30.0], "elements": "O O O Si O O Si O O Si Si Si O O Si Si O Si O Si O Si Si Si O O Si O Si O O O Si Si O O Si O O Si O O Si O O O O O O O O O O Si O Si Si O O Si O O O O O O O O Si O O O O Hf Hf O O O O O O O O Hf Hf O O Hf O O O Hf O O O O Hf Hf O O O O Hf O Hf O O O Hf O Hf Hf O O O O O Hf Hf Hf O O O Hf Hf O O Hf O Hf O O O Hf O Hf O O O O Hf O Hf O O Nb O O O O Nb O O Nb Te O Nb O O O Nb O O O O O Nb Te O O O", "tags": "011011110011110001000010000011011101011110111101000011001110011110001010212112212221211212111111112222111222212212111221122122111222221121122211111111111111111111111111111", "positions_angstrom": [[9.99, 1.163, 5.377], [8.904, 2.566, 12.2], [4.351, 7.033, 15.301], [6.334, 0.602, 7.167], [10.064, 8.744, 9.389], [8.436, 7.328, 13.092], [9.225, 5.898, 13.284], [9.85, 1.393, 14.556], [8.33, 4.993, 7.87], [7.31, 4.896, 9.134], [0.982, 3.045, 8.819], [6.637, 10.522, 10.101], [9.347, 0.913, 10.215], [1.44, 3.638, 11.905], [10.016, 8.405, 7.758], [2.273, 7.023, 6.987], [2.165, 5.665, 6.089], [8.951, 8.885, 13.268], [5.89, 4.426, 8.453], [10.462, 2.546, 6.166], [2.137, 4.033, 8.158], [7.879, 7.685, 5.944], [4.658, 8.629, 9.971], [8.198, 4.75, 6.253], [9.816, 9.944, 7.257], [5.176, 10.099, 6.615], [4.969, 8.501, 6.837], [7.59, 0.715, 6.149], [6.441, 0.291, 13.881], [7.715, 9.407, 10.568], [8.616, 7.689, 7.381], [3.997, 2.444, 14.195], [0.593, 4.797, 11.117], [9.312, 9.748, 10.472], [2.608, 6.528, 8.512], [0.125, 4.071, 9.737], [9.007, 10.452, 5.932], [6.996, 5.991, 10.233], [4.157, 5.699, 10.342], [8.34, 2.176, 10.718], [2.46, 1.137, 12.398], [3.49, 7.952, 6.393], [3.218, 6.652, 14.211], [9.831, 9.36, 11.975], [7.97, 3.513, 9.882], [5.196, 0.55, 12.852], [8.546, 9.016, 5.18], [9.814, 5.372, 11.864], [6.987, 0.029, 8.532], [0.841, 7.789, 7.036], [8.214, 6.169, 5.41], [1.482, 3.083, 5.806], [1.984, 7.624, 14.572], [4.001, 1.628, 12.788], [6.249, 7.796, 6.099], [5.566, 3.624, 7.054], [2.816, 6.63, 10.079], [6.895, 1.417, 10.858], [1.795, 2.05, 9.838], [2.477, 4.132, 6.574], [10.492, 2.224, 7.749], [7.63, 9.857, 13.345], [3.962, 2.715, 11.526], [5.054, 10.17, 10.212], [7.09, 4.994, 17.28], [5.664, 2.043, 7.367], [4.088, 3.887, 6.426], [4.992, 8.235, 8.426], [2.331, 2.398, 11.33], [6.736, 4.058, 6.006], [1.544, 6.074, 10.856], [9.41, 3.754, 5.823], [3.72, 0.713, 22.766], [8.98, 0.822, 20.661], [2.308, 5.97, 23.251], [2.576, 4.117, 19.126], [2.648, 7.805, 19.02], [8.928, 2.471, 24.731], [8.93, 9.467, 24.732], [2.899, 5.962, 20.939], [1.192, 0.72, 22.966], [6.444, 4.221, 22.966], [0.87, 9.471, 24.778], [6.724, 6.104, 19.101], [10.224, 0.719, 24.358], [9.339, 6.422, 16.538], [0.2, 7.63, 19.297], [2.308, 9.469, 23.252], [5.631, 6.989, 17.55], [8.929, 5.971, 24.734], [3.84, 6.685, 12.733], [9.214, 4.205, 20.512], [10.651, 1.235, 17.43], [2.028, 3.169, 16.688], [7.782, 5.953, 21.16], [4.869, 2.134, 20.247], [3.75, 7.904, 20.688], [6.557, 2.569, 19.159], [8.972, 7.714, 22.774], [3.678, 9.467, 24.724], [8.972, 0.715, 22.775], [0.87, 2.47, 24.779], [1.235, 9.347, 18.864], [2.359, 9.454, 21.08], [1.446, 5.969, 19.217], [6.444, 0.722, 22.966], [3.719, 4.217, 22.768], [1.191, 4.22, 22.963], [4.972, 7.72, 24.353], [10.629, 5.652, 20.8], [7.56, 9.471, 23.259], [2.306, 2.471, 23.251], [7.918, 9.422, 21.184], [6.118, 2.47, 24.78], [8.311, 3.402, 18.763], [1.425, 6.418, 17.051], [7.796, 2.594, 21.126], [4.971, 0.719, 24.352], [10.224, 4.219, 24.357], [1.206, 2.495, 18.578], [0.553, 9.076, 16.905], [1.193, 7.719, 22.965], [6.445, 7.721, 22.968], [3.844, 3.998, 20.63], [4.972, 4.219, 24.352], [6.118, 5.969, 24.78], [10.444, 6.128, 14.297], [6.473, 9.351, 19.646], [5.638, 4.472, 19.723], [7.558, 2.471, 23.258], [3.677, 2.468, 24.722], [3.679, 5.971, 24.723], [0.872, 5.968, 24.778], [10.224, 7.719, 24.357], [5.783, 2.098, 17.393], [9.13, 7.477, 20.526], [3.721, 7.715, 22.767], [2.549, 2.47, 21.19], [8.762, 5.76, 19.101], [8.969, 4.218, 22.775], [7.559, 5.97, 23.26], [6.118, 9.472, 24.779], [3.509, 0.71, 20.677], [8.23, 4.688, 13.743], [10.25, 10.014, 19.969], [5.052, 0.478, 16.758], [0.18, 4.364, 18.356], [4.758, 4.544, 16.268], [4.905, 9.712, 20.871], [5.541, 7.409, 20.104], [8.626, 2.759, 14.088], [10.337, 2.399, 20.201], [9.088, 3.512, 15.862], [3.31, 3.63, 15.526], [5.48, 6.12, 11.619], [3.389, 0.83, 16.386], [9.045, 4.742, 17.283], [8.295, 10.5, 16.587], [2.264, 0.732, 19.058], [7.028, 1.812, 14.224], [9.918, 10.624, 16.06], [5.817, 10.153, 15.204], [5.12, 9.831, 18.206], [7.403, 0.688, 19.367], [2.73, 5.078, 14.523], [9.821, 8.976, 14.655], [0.498, 7.317, 15.781], [5.912, 6.107, 15.959], [7.806, 7.976, 19.08], [5.589, 7.914, 11.12], [3.143, 8.207, 10.34]]}, "run_times": ["melt and quench of 2 cells with the learned potential PET-MAD, 64 runs (171 atoms): 3,088 to 7,959 s each on 4 vCPUs (AMD EPYC, Intel Xeon).", "r²SCAN relaxation, 128 runs (171 atoms): 127 to 1,144 s each on 16 vCPUs (AMD EPYC, Intel Xeon).", "HSE06 single point, 4 runs (171 atoms): 452 to 833 s each on 16 vCPUs (AMD EPYC, Intel Xeon)."]}